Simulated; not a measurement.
{"material": "amorphous Zr₇₆Si₂₄ oxynitride with 32% N", "nominal_atomic_percent": {"N": 20.25, "O": 43.04, "Si": 8.81, "Zr": 27.9}, "how_its_cells_were_made": "The learned potential PET-MAD-S 1.6 cooled 6 melts of about 98 atoms (starting temperature 3800 to 4400 K) at 83 to 260 K/ps, with its pressure corrected to DFT's, to 45% of their starting temperature, and then to 300 K in a few ps. VASP, in r²SCAN+rVV10 without spin, then relaxed each glass's atoms and volume at 0 K. Springs kept the hot anions from pairing. So fast a quench leaves more disorder than a real glass has, and the composition may really crystallise or unmix.", "cell": "Number 6 of 6. One cell's values scatter about the glass's.", "atoms_in_the_cell": {"N": 20, "O": 42, "Si": 8, "Zr": 28}, "structure": {"method": "A learned potential's quench, last relaxed in r²SCAN+rVV10 by our DFT code.", "cubic_cell_side_angstrom": 10.801, "positions_angstrom": {"N": [[7.52, 9.68, 2.64], [7.28, 10.46, 5.28], [6.62, 9.84, 10.1], [9.26, 10.77, 10.39], [6.21, 3.08, 7.8], [2.24, 6.03, 7.77], [1.45, 0.54, 0.39], [2.76, 5.67, 10.38], [3.77, 3.46, 3.19], [2.73, 6.06, 2.58], [4.07, 0.23, 0.9], [8.81, 8.06, 10.73], [5.08, 0.48, 3.63], [10.65, 0.08, 7.06], [3.0, 8.55, 6.24], [10.07, 2.27, 0.97], [6.8, 1.13, 1.02], [8.19, 5.24, 0.25], [1.04, 8.73, 0.21], [0.27, 6.17, 0.99]], "O": [[1.55, 4.83, 5.39], [0.4, 7.3, 3.35], [10.76, 1.78, 9.18], [8.29, 2.55, 9.75], [2.57, 2.36, 6.1], [0.19, 2.26, 5.09], [6.28, 2.99, 3.56], [5.4, 8.62, 4.17], [4.69, 1.22, 9.0], [5.12, 5.49, 1.01], [8.54, 4.29, 2.72], [10.48, 10.09, 2.38], [0.47, 4.46, 2.97], [1.82, 10.57, 4.98], [4.77, 6.56, 6.62], [0.97, 8.67, 8.41], [1.85, 3.07, 0.71], [4.43, 2.89, 0.4], [2.14, 0.67, 8.55], [9.11, 1.41, 3.54], [8.05, 2.67, 5.66], [1.27, 1.63, 2.87], [10.05, 9.37, 5.04], [5.64, 5.58, 3.59], [10.75, 7.3, 6.3], [10.38, 3.52, 7.31], [3.77, 7.82, 8.81], [8.51, 8.86, 8.31], [8.06, 5.1, 7.7], [6.16, 7.63, 1.62], [3.07, 8.98, 3.18], [9.56, 5.26, 5.22], [8.74, 6.96, 2.67], [4.61, 5.03, 8.85], [2.7, 3.32, 8.63], [7.73, 7.93, 5.02], [5.02, 3.88, 5.69], [6.47, 6.68, 9.05], [4.71, 0.75, 6.23], [7.83, 0.83, 7.89], [10.46, 6.02, 8.9], [4.0, 8.3, 0.85]], "Si": [[1.06, 6.02, 2.55], [0.91, 1.86, 1.3], [8.26, 9.41, 9.87], [9.57, 1.67, 10.24], [6.98, 9.17, 4.21], [2.98, 4.93, 8.86], [3.46, 7.28, 7.27], [5.12, 4.09, 4.06]], "Zr": [[4.28, 2.36, 7.34], [8.65, 10.16, 6.79], [2.5, 9.72, 1.37], [8.25, 3.02, 7.67], [1.99, 3.26, 4.35], [0.02, 0.3, 4.16], [1.0, 9.07, 6.42], [3.11, 1.56, 10.3], [6.02, 5.23, 7.42], [0.61, 10.37, 9.48], [8.57, 0.42, 1.89], [0.86, 1.86, 7.26], [4.81, 6.87, 10.23], [3.36, 4.49, 1.24], [5.11, 1.83, 2.1], [10.14, 8.16, 1.46], [0.34, 5.4, 6.86], [6.58, 1.16, 9.68], [1.22, 7.02, 9.82], [8.47, 6.43, 9.44], [9.52, 7.22, 4.61], [9.82, 4.45, 1.15], [5.86, 9.75, 1.19], [9.35, 3.41, 4.37], [3.81, 10.0, 4.9], [6.28, 1.38, 5.07], [7.16, 5.87, 1.95], [4.34, 7.31, 2.79]]}}, "density": {"method": "The volume that VASP's r²SCAN+rVV10 gave after the learned potential's quench.", "known_error": "It was 4% from the measured density (root mean square) in 45 oxide glasses and dense films.", "g_per_cm3": 4.92}, "thermal_conductivity": {"method": "Calculated by the harmonic theory of Allen and Feldman, in r²SCAN+rVV10 without spin, by our plane-wave PAW DFT code. That relaxed the cell's atoms again at its volume, to 0.003 eV/Å, and found its force constants by perturbation theory, at 500 eV and Γ. They were interpolated to 4×4×4 wavevectors, with the long-ranged forces of the Born charges. A mode's diffusivity sums its couplings to the others by the heat flux, and we gave that sum's delta function a Gaussian's standard deviation of 1.3 meV, which is four spacings of the lower half of the modes. The modes have Bose–Einstein statistics, and the structure is frozen at every temperature. Anharmonicity, the long free paths of sound waves, any electrons' heat and a film's interfaces are left out.", "known_error": "It usually reads low, and it failed its check on films. For about 55 bulk oxide glasses at room temperature, it gave a median 0.8 of the measured value, and 0.65 to 1.1 for eight in ten. About a quarter of those were measured as diffusivities, which we multiplied by our own heat capacities. For 19 oxide and nitride films the median was 0.8 too, but that range was 0.5 to 1.6, and it predicted the changes between one laboratory's films no better than assuming none. In–Zn and In–Ga–Zn oxides read 0.45 to 0.75, and no oxide of Hf or Zr could be checked. Other temperatures are nearly unchecked, and the cold values can be much lower still, as Si₃N₄'s was at 100 K.", "at_300_k_w_per_m_k": 0.921, "along_x_y_and_z_at_300_k_w_per_m_k": [0.943, 0.919, 0.9], "by_temperature_w_per_m_k": {"100 K": 0.447, "150 K": 0.63, "200 K": 0.761, "250 K": 0.854, "300 K": 0.921, "400 K": 1.0, "500 K": 1.05, "600 K": 1.08}}, "dielectric_response": {"method": "Perturbation theory in r²SCAN+rVV10 by our DFT code, on a shifted 2×2×2 mesh, with the ions' part from the harmonic modes at Γ. One soft mode can dominate that part in a cell.", "known_error": "These weren't themselves checked against measurements. In 356 oxide cells both constants were a median 2% above those of a method in VASP, whose static constant erred by about 25% against measured oxides. That one was 1.6 to 1.8 times too high for five of nine films with much La or Zr, and only 0.4 to 0.6 of the four highest measured constants, those of Nb₂O₅, SrTa₂O₆, LaLuO₃ and a bismuth borate.", "electronic_dielectric_constant": 5.08, "static_dielectric_constant": 21.6, "mean_born_charges_e": {"N": -3.03, "O": -2.55, "Si": 3.46, "Zr": 5.0}}, "notes_on_the_results": {"remarks": ["1 of the 6 melts showed Bragg peaks at first, and ended amorphous only when cooled again, faster."]}, "run_times": ["r²SCAN+rVV10 relaxation, perturbation theory with a field and Allen–Feldman sums in our DFT code (98 atoms): 603 s on 16 vCPUs (AMD EPYC)."]}